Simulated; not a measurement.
{"formula": "CaMg6Ga", "space_group": "Amm2", "property": "Bader charges", "method": {"name": "r²SCAN, with Bader's analysis of an all-electron density by linearised augmented plane waves (LAPW), on the structure that was relaxed by PAW", "program": "The DFT code, after a first analysis in the DFT code", "known_error": "LAPW is used since a first analysis by PAW showed a very flat density between the atoms. There a small change of the density can create, remove or multiply the electrons outside the atoms, and the DFT code warns that even a small error or strain can change an atom's charge by over 1 e. We give no figure for LAPW's own error, and these values are for one functional, one volume and one k-mesh, and for its default basis. A larger basis can still change or remove a faint maximum."}, "notes": ["Sites are numbered by element in the order of the structure's list, and are given only where an element's atoms differ by 0.05 e or more.", "A Bader charge is not an oxidation state: in a salt it's usually smaller, and in an alloy it also counts how the atoms share the space.", "Our own script averages the atoms' charges, and gives any maximum of the density on a bond between two like atoms of a non-metal or metalloid to those atoms.", "Electrons between the atoms, as in an electride, count as an atom's unless the density has a maximum there."], "structure": {"cell": {"a": 5.082, "b": 6.227, "c": 11.843}, "sites": [["Ca", "2a", 0, 0, 0], ["Mg", "2b", 0.5, 0, 0.1631], ["Mg", "2b", 0.5, 0, 0.6344], ["Mg", "4d", 0, 0.2477, 0.7459], ["Mg", "4e", 0.5, 0.2464, 0.3964], ["Ga", "2a", 0, 0, 0.4672]], "relaxed_in": "r²SCAN", "starting_structure": "a calculated one from the Alexandria database"}, "values": {"mean_charges_e": {"Ca": 1.2, "Mg": 0.23, "Ga": -2.58}, "charges_of_unlike_sites_e": {"Mg1": -0.92, "Mg2": 1.02, "Mg3": 0.15, "Mg4": 0.49}, "mean_basin_volumes_Å3": {"Ca": 15.5, "Mg": 20.9, "Ga": 46.3}}, "ground_state": {"method": "r²SCAN", "program": "dft", "energy_above_hull_meV_per_atom": 116, "magnetic_order": "none"}, "notes_on_the_results": {"notes": ["LAPW finds no maxima of the density that belong to no atom, but a small change of the density could create some.", "A run by PAW on the same build, with a cutoff of 700 eV, has no electrons outside the atoms, and the same charges within 0.02 e."]}, "run_times": {"this_property": ["r²SCAN single point with Bader charges (8 atoms, 504 k-points): 41 s on 4 vCPUs (AMD EPYC).", "r²SCAN all-electron LAPW single point with Bader charges (8 atoms, 504 k-points): 4.9 min on 4 vCPUs (Intel Xeon).", "r²SCAN single point with Bader charges (8 atoms, 504 k-points, 700 eV cutoff): 68 s on 4 vCPUs (Intel Xeon).", "Together these used 27 vCPU-minutes."]}}